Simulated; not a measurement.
{"formula": "Y2Pd2O7", "space_group": "Fd-3m", "property": "relaxed structure and formation energy", "method": {"name": "r²SCAN", "program": "dft", "known_error": "On oxides and halides in our tests, it missed measured formation enthalpies by 0.07 eV per atom and volumes by 1% on average. Its competing phases and elements may have used any of our builds. Put on one zero, their energies agreed within 0.13 meV per atom in nine of ten, but about one magnetic run in fifty ended in another state."}, "notes": ["A learned potential took the relaxation's first steps, and DFT finished it. No distortion of lower symmetry was looked for, except any that an order of spins or orbitals brings, so the crystal may be unstable against one.", "The hull is built from a list of measured and predicted phases of these elements, in the same method. Most of those were relaxed by a learned potential and then loosely by DFT, which in a few left the potential's cell as it was.", "In our tests the cohesive energies of 22 transition metals missed by 0.4 eV per atom on average, and a compound carries its elements' errors in proportion.", "A label such as O1 counts that element's sites, in the structure's order.", "The formation energy is relative to hcp Y (ferromagnetic in r²SCAN, unlike the real metal; the moments lower that metal by about 40 meV per Y atom), fcc Pd (ferromagnetic in r²SCAN, unlike the real metal; the moments lower that metal by about 10 meV per Pd atom) and O₂ molecules.", "Our list of phases has no other structure of this formula, so none was compared.", "In our tests on compounds of Rh, Ir, Pd, Pt or Au with oxygen or a halogen, the gap in r²SCAN was typically 30 to 50% narrower than HSE06's, which may itself be too wide."], "structure": {"origin_choice": 2, "cell": {"a": 10.141}, "sites": [["Y", "16c", 0, 0, 0], ["Pd", "16d", 0.5, 0.5, 0.5], ["O", "8a", 0.125, 0.125, 0.125], ["O", "48f", 0.4118, 0.125, 0.125]], "relaxed_in": "r²SCAN", "before_relaxation": {"source": "a calculated one from the Alexandria database", "space_group": "Fd-3m", "origin_choice": 2, "cell": {"a": 10.269}, "sites": [["Y", "16c", 0, 0, 0], ["Pd", "16d", 0.5, 0.5, 0.5], ["O", "8a", 0.125, 0.125, 0.125], ["O", "48f", 0.4102, 0.125, 0.125]]}}, "values": {"formation_energy_eV_per_atom": -2.147, "energy_above_hull_meV_per_atom": 0, "cohesive_energy_eV_per_atom": 5.45, "band_gap_eV": 1.33, "gap_is_direct": false, "least_direct_gap_eV": 1.74, "density_g_per_cm3": 6.4, "volume_Å3_per_atom": 11.85, "magnetic_order": "none", "dimensions_of_bonding": 3, "is_polar": false, "nearest_neighbours_Å": {"Pd–O": 2.0, "Y–O": 2.2}, "neighbours": {"Y": "8 O (2 at 2.20 and 6 at 2.43 Å) [distorted YO₈ cube]", "Pd": "6 O at 2.00 Å [PdO₆ octahedron, angles 81 to 99°]", "O1": "4 Y at 2.20 Å", "O2": "2 Pd at 2.00 Å (127° apart) and 2 Y at 2.43 Å"}, "shortest_distances_of_other_pairs_Å": {"Y–Y": 3.59, "Y–Pd": 3.59, "Pd–Pd": 3.59}, "lowest_mixture_of_other_formulas": [{"formula": "YPd2O4", "space_group": "I4_1/a", "share_of_atoms": 0.636, "formation_energy_eV_per_atom": -1.806, "structure_is_from": "the Materials Project"}, {"formula": "Y2O3", "space_group": "Ia-3", "share_of_atoms": 0.227, "formation_energy_eV_per_atom": -3.871, "structure_is_from": "the Materials Project"}, {"formula": "O2", "space_group": "C2/m", "share_of_atoms": 0.136, "formation_energy_eV_per_atom": -0.028, "structure_is_from": "the Materials Project"}], "energy_above_that_mixture_meV_per_atom": -114}, "notes_on_the_results": {"notes": ["Through its 8 O, Y shares edges with 6 Y and 6 Pd. Through its 6 O, Pd shares edges with 6 Y, and corners with 6 Pd (Pd–O–Pd 127°).", "The relaxed crystal is itself among the listed phases, one from Alexandria.", "No moments survive from a start with parallel spins.", "The band gap is indirect, from X to Γ. The least direct gap lies at a point near k = (0.44, 0, 0). Here k is in the reciprocal axes of the conventional cell."]}, "run_times": {"relaxation_and_ground_state": ["The learned potential PET-MAD, first guess at the structure, which DFT may not use (22 atoms): 17 s on 4 vCPUs (Intel Xeon).", "r²SCAN single point, 2 runs (22 atoms): 16 s (4×4×4 k-mesh, spin-polarised) and 16 s (6×6×6 k-mesh) on 4 vCPUs (AMD EPYC).", "r²SCAN relaxation (22 atoms, 4×4×4 k-mesh, 5 steps): 16 s on 4 vCPUs (AMD EPYC).", "r²SCAN single point with band energies, 3 runs (22 atoms, 4×4×4 k-mesh): from 10 s (bands at 6 k-points) to 15 s (bands at 20 k-points) on 4 vCPUs (AMD EPYC), summing to 38 s.", "Together these used 6.9 vCPU-minutes."]}}